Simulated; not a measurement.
{"formula": "NiFeO(PO4)", "space_group": "Pnma", "property": "surface energy and band edges", "of": {"face": "(1 0 0)", "termination": "O, with FeO2P at 1.25 Å beneath it as cut"}, "method": {"name": "r²SCAN+U (U = 2.4 eV on Ni and 2.5 eV on Fe) on a slab, with HSE06 for the band edges that are marked so", "program": "dft", "known_error": "Magnets with a gap are untested, and on ten faces of other crystals ionisation energies were on average 0.8 eV too low in r²SCAN and 0.4 eV off in HSE06, and up to 1.7 and 1.1 too low. No slab in those tests had a U."}, "notes": ["The slab was started in the crystal's magnetic order, and no other was tried at the face.", "The band edges are the crystal's own, and leave out the face's states in the gap.", "The moments are sizes, for each element's outermost atoms, however deep those lie. Each is within a sphere whose radius is about 0.4 of its atom's shortest bond, so a change in that bond at the face changes the value by that alone.", "The cut isn't flat, but goes round some atoms.", "The cut breaks 8.3 Fe–O (1.89 to 2.43 Å) and 8.3 Ni–O (2.13 Å) bonds per nm², for the two new faces together.", "With a U, the d or f electrons at a face may have several states, and no other was sought.", "The slab is bare and stoichiometric. A learned potential (PET-OMat) chose its cut and starting positions, from which r²SCAN+U relaxed it, with its middle held. A reconstruction may have been missed.", "The remaining notes are on the crystal's structure and ground state.", "In our tests on oxides, the gap in r²SCAN with a U missed measured ones by 0.5 eV on average, and was about as often too wide as too narrow.", "r²SCAN+U can choose the wrong magnetic order, or give one to a crystal that really has none."], "caution": "Some of these results are doubtful; see the notes after them.", "values": {"surface_energy_J_per_m2": 1.4, "ionisation_energy_eV": 8.44, "electron_affinity_eV": 5.97, "ionisation_energy_hse06_eV": 9.21, "electron_affinity_hse06_eV": 5.68, "gap_at_face_eV": 1.27, "filled_surface_states_above_valence_top_eV": 0.71, "empty_surface_states_below_conduction_bottom_eV": 0.49, "tensile_surface_stress_averaged_over_directions_N_per_m": 0.4, "outer_atoms_move_out_from_slab_middle_A": {"O": 0.2}, "moment_within_spheres_of_topmost_atoms_μB": {"Fe": 3.76, "Ni": 1.64}, "their_moment_within_spheres_in_the_crystal_μB": {"Fe": 3.9, "Ni": 1.7}}, "structure": {"cell": {"a": 7.203, "b": 6.402, "c": 7.507}, "sites": [["Ni", "4a", 0, 0, 0], ["Fe", "4c", 0.1426, 0.25, 0.2924], ["P", "4c", 0.3699, 0.25, 0.8567], ["O", "4c", 0.0421, 0.25, 0.5268], ["O", "4c", 0.1923, 0.25, 0.9725], ["O", "4c", 0.3976, 0.25, 0.3535], ["O", "8d", 0.1327, 0.5568, 0.235]], "relaxed_in": "r²SCAN+U (U = 2.4 eV on Ni and 2.5 eV on Fe)", "starting_structure": "a measured one from the Crystallography Open Database", "slab": {"atoms": 96, "thickness_A": 21.6, "surface_cell": {"a": 6.4, "b": 7.51, "gamma": 90.0}}}, "ground_state": {"method": "r²SCAN+U", "program": "dft", "energy_above_hull_meV_per_atom": 0, "magnetic_order": "antiferromagnetic"}, "notes_on_the_results": {"notes": ["The surface stress isn't converged with thickness: a thinner slab gives 0.2 N/m."]}, "run_times": {"this_property": ["The learned potential PET-OMat, first guess at the structure, which DFT may not use (32 atoms): 8 s on 4 vCPUs (AMD EPYC).", "The learned potential PET-OMat, screening and relaxations of candidate slabs, 4 runs: from 2.7 min (at most 96 atoms, 1 face) to 8.3 min (at most 200 atoms, 5 faces) on 16 vCPUs, summing to 19 min.", "r²SCAN+U relaxation in a fixed cell, 6 runs (9 k-points, spin-polarised, cell with vacuum): from 67 s (64 atoms, 6 steps) to 4.6 min (96 atoms, 7 steps) on 16 vCPUs, summing to 13 min.", "r²SCAN+U single point, 12 runs (spin-polarised): from 17 s (32 atoms, 36 k-points) to 2.5 min (96 atoms, 9 k-points, cell with vacuum) on 16 vCPUs, summing to 12 min.", "r²SCAN+U single point with band energies, 4 runs (spin-polarised): from 20 s (32 atoms, 36 k-points, bands at 1 k-point) to 4.3 min (96 atoms, 9 k-points, bands at 20 k-points, cell with vacuum) on 16 vCPUs (AMD EPYC), summing to 12 min.", "HSE06 single point with band energies (32 atoms, 36 k-points, bands at 5 k-points, spin-polarised): 2.1 min on 16 vCPUs (AMD EPYC).", "HSE06 single point, 3 runs (64 atoms, 4 k-points, spin-polarised, cell with vacuum): 2.5 to 3.2 min each on 16 vCPUs, summing to 8.6 min.", "Together these used 18 vCPU-hours.", "These runs were for 3 cuts of its faces together."]}}